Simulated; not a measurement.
{"formula": "Hf3NbB4", "space_group": "Amm2", "property": "plasma frequency and Fermi velocity", "method": {"name": "r²SCAN", "program": "The DFT code and BoltzTraP2 26.3.1", "known_error": "In our tests on 28 metals, its plasma frequencies missed the measured ones by 13% in the median and were mostly too high, most of all in the magnets Fe and FeSn, at 1.7 and 2.6 times the measured."}, "notes": ["BoltzTraP2 interpolated the bands from 345 irreducible k-points. The sums over the Fermi surface are at 300 K, without spin–orbit coupling. The plasma frequency is Drude's, unscreened. All electrons are taken to have one mean free path λ, which isn't calculated. Correlations that make electrons heavier are left out."], "values": {"plasma_frequency_eV": 4.65, "rms_fermi_velocity_1e5_m_per_s": 5.29, "resistivity_times_mean_free_path_1e-16_ohm_m2": 12.3, "lowest_plasma_frequency_eV": 3.59, "highest_plasma_frequency_eV": 6.18, "resistivity_times_mean_free_path_along_best_axis_1e-16_ohm_m2": 7.1, "resistivity_times_mean_free_path_along_worst_axis_1e-16_ohm_m2": 19.7}, "structure": {"cell": {"a": 6.392, "b": 3.447, "c": 9.075}, "sites": [["Hf", "2a", 0, 0, 0], ["Hf", "4c", 0.252, 0, 0.2884], ["Nb", "2b", 0.5, 0, 0.0031], ["B", "2a", 0, 0, 0.6981], ["B", "2b", 0.5, 0, 0.6952], ["B", "4c", 0.2529, 0, 0.5853]], "relaxed_in": "r²SCAN", "starting_structure": "a calculated one, made by putting other elements into a structure from the Materials Project or the Crystallography Open Database and relaxing it with the learned potential PET-OMat"}, "ground_state": {"method": "r²SCAN", "program": "dft", "energy_above_hull_meV_per_atom": 23, "magnetic_order": "none"}, "notes_on_the_results": {"notes": ["The plasma frequency is 6.18 eV along a, 3.72 along b and 3.59 along c, with a root mean square of 4.65. On their own k-mesh, these sums have 0.37 states per eV and atom at the Fermi level.", "The resistivity times λ is 7.10 × 10⁻¹⁶ Ω m² along a, 19.1 along b and 19.7 along c, with a harmonic mean of 12.3."]}, "run_times": {"this_property": ["r²SCAN single point with band energies (8 atoms, 480 k-points, bands at 144 k-points): 21 s on 4 vCPUs (AMD EPYC).", "r²SCAN single point with band energies, 2 runs (8 atoms, 480 k-points): 14 s (bands at 320 k-points) and 19 s (bands at 345 k-points) on 16 vCPUs (AMD EPYC).", "BoltzTraP2, band interpolation and Boltzmann transport, 2 runs (8 atoms, 4 bands): 5 s (144 irreducible k-points) and 5 s (345 irreducible k-points) on 4 vCPUs (AMD EPYC).", "Together these used 11 vCPU-minutes."]}}